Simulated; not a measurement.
{"material": "amorphous Hf₀.₉Zr₀.₁O₁.₇₁N₀.₁₉ on Si", "family": "amorphous insulators on silicon, germanium and other cubic channels", "design": {"channel": "Si", "host": "Hf", "guest": "Zr", "share": 0.1, "nitrogen": 0.1}, "what": "band alignment of amorphous Hf₀.₉Zr₀.₁O₁.₇₁N₀.₁₉ and Si(001), as the mean of 10 stacks", "method": "A stack is periodic, with two abrupt interfaces on Si(001), and has no native oxide, interlayer, hydrogen or fixed charge. The insulator has just enough extra anions to take the electrons of the faces' cut bonds. The insulator was melted and quenched between the faces by the learned potential PET-MAD, with every mass set to 25 u, under restraints that keep the channel whole, its back bonds free of anions, the anions apart and the film unpolarised. Then r²SCAN relaxed it for up to about eight steps at one k-point, with the channel's inner planes held, and lined up the two sides by the potentials at their atoms. The insulator's edges are medians over 6 cells of the glass alone, which PET-MAD quenched and r²SCAN relaxed. They are from PBE0 with 1/ε∞ of exact exchange, in one snapshot of PET-MAD's zero-point and 300 K vibrations. The channel's edges are HSE06's at r²SCAN's lattice, with the valence edge raised as spin–orbit coupling raises r²SCAN's. The code is our DFT code, but for the channel's lattice and spin–orbit shift and the glass's ε∞, which are VASP's. The optical permittivity is from r²SCAN in VASP.", "check_against_measurements": {"summary": "This method failed its check, against internal photoemission from one group on 12 channels and photoemission from seven groups on silicon. Between channels, a change in the insulator's conduction edge over the channel's valence edge was 0.68 eV off (root mean square), where 0.5 was allowed and predicting no change gives 0.70. A change of insulator was 0.69 eV off for electrons, against 0.64, and 0.87 for holes, against 0.92. Without silica, both were about twice as far off as predicting no change. Against internal photoemission, the conduction edges of insulators other than silica lay 0.5 eV too low on silicon, on average, and 0.5 eV too high on germanium. Barriers for holes were 0.7 eV too high on average, and Al₂O₃'s and HfO₂'s on silicon 0.9 to 2.3 eV too high. Nine of the alloy channels weren't compared, SiGe among them. The channel's gap, which the barrier for electrons subtracts, is unchecked, as are the density, the permittivity and the bonds.", "properties": {}}, "caveats": ["The potential feels no long-range field, and it sets where the ions near the interface end up, and so the interface's dipole. Melting eight pairs again in r²SCAN moved their mean barriers by up to 0.7 eV, and the standard errors leave that out.", "A stack has a gap if r²SCAN gives it over 0.3 eV at its one k-point. The others are averaged in, and the mean is unsound if they are the majority.", "By our own rule, a cell is partly crystallised if its cations' strongest Bragg peak is over half a perfect crystal's. Glassy ones have 0.15 to 0.4 of it, and some lie between.", "The hybrid's gaps of these glasses can miss those of real films by about 2 eV either way. Silica's is 9.9 eV against a measured 8.9 (Afanas'ev and Stesmans, 2000)."], "against_photoemission": "This very pair wasn't compared. In the check's HfO₂ on Si, the insulator's conduction edge over the channel's valence edge is 0.65 eV below the median of 3 series of measurements (whose values span 0.1 eV), and the barrier for holes is 1.12 eV above the median of 6 series of measurements (whose values span 0.6 eV). In the check's Hf₀.₉Si₀.₁O₂ on Si, the insulator's conduction edge over the channel's valence edge is 0.25 eV below one group's measured value, and the barrier for holes is 0.63 eV above one group's measured value. Nitrogen moves the valence edge, and this design may miss by another amount.", "percent_of_stacks_with_a_gap": 90.0, "channel_gap_ev": 1.117, "values": {"electron_barrier_ev": 1.39, "hole_barrier_ev": 2.634, "insulator_gap_ev": 5.141, "density_g_cm3": 8.839, "optical_permittivity": 4.448}, "standard_errors_of_sampling": {"electron_barrier_ev": 0.107, "hole_barrier_ev": 0.091, "insulator_gap_ev": 0.081, "density_g_cm3": 0.082, "optical_permittivity": 0.048}, "standard_deviation_between_stacks_ev": 0.254, "with_the_glass_edges_from": {"r2scan": {"electron_barrier_ev": 0.831, "hole_barrier_ev": 1.975}, "hse06": {"electron_barrier_ev": 1.201, "hole_barrier_ev": 2.556}, "dielectric_dependent_pbe0_at_rest": {"electron_barrier_ev": 1.496, "hole_barrier_ev": 2.809}}, "partly_crystallised_but_counted_with_the_rest": {"stacks": "1 of 10", "cells_of_the_glass": "1 of 6"}, "definitions": "The barrier for holes is the channel's valence edge less the insulator's, and that for electrons is the insulator's conduction edge less the channel's. By our own rule, the glass's valence edge passes over one filled level for every 20 anions, which in oxides usually puts it 0.2 to 0.7 eV under the highest, and with nitrogen can put it further. Its conduction edge passes over up to as many empty levels that are spread over fewer than ten atoms.", "run_times": ["r²SCAN and HSE06 on the channel's crystal in our DFT code (8 atoms): 26 s on 16 vCPUs (Intel Xeon).", "melt, quench and vibrations of the glass with PET-MAD, 6 runs (99 atoms): 2,649 to 2,935 s each on 4 vCPUs (AMD EPYC).", "r²SCAN relaxation of the glass in our DFT code, 6 runs (99 atoms): 264 to 1,214 s each on 16 vCPUs (AMD EPYC, Intel Xeon).", "levels of the glass in our DFT code, once with HSE06 and twice with dielectric-dependent PBE0, 6 runs (99 atoms): 706 to 851 s each on 16 vCPUs (AMD EPYC, Intel Xeon).", "melt and quench of the insulator on the channel with PET-MAD, 10 runs (216 atoms): 578 to 5,066 s each on 16 vCPUs (AMD EPYC, Intel Xeon).", "r²SCAN relaxation of the stack in our DFT code, 10 runs (216 atoms): 151 to 537 s each on 16 vCPUs (AMD EPYC, Intel Xeon)."]}